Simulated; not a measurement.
{"formula": "Gd(NO3)(OH)2", "space_group": "P2_1", "property": "band gap and magnetic moments under pressure", "method": {"name": "r²SCAN+rVV10, from cells of slightly less and more volume with the shape and atoms relaxed, at 0 K", "program": "dft", "known_error": "In our tests of r²SCAN on nine mostly stiff crystals without moments, the gap's dE/d ln V was on average 1.0 eV from the measured one and its dE/dP 7 meV per GPa, though a soft crystal's error per GPa can be many times that, and those tests say nothing of a magnet's slopes."}, "notes": ["Its molecules, chains or layers are only weakly bound to one another, so the modulus, and any slope per GPa, is rough.", "The remaining notes are on the crystal's structure and ground state.", "The gap in r²SCAN+rVV10 is typically 20 to 30% too narrow, by our tests.", "r²SCAN+rVV10 can choose the wrong magnetic order, or give one to a crystal that really has none."], "values": {"gap_slope_with_pressure_meV_per_GPa": -25.9, "gap_slope_with_log_volume_eV": 1.45, "least_direct_gap_slope_with_log_volume_eV": 1.06, "log_moment_slope_with_log_volume": 0.01, "hydrostatic_bulk_modulus_GPa": 55.8}, "structure": {"cell": {"a": 6.245, "b": 3.71, "c": 7.663, "beta": 97}, "sites": [["Gd", "2a", 0.2362, 0, 0.4059], ["N", "2a", 0.28, 0.3772, 0.0686], ["H", "2a", 0.0999, 0.9968, 0.7613], ["H", "2a", 0.3337, 0.4795, 0.6909], ["O", "2a", 0.0229, 0.0049, 0.6437], ["O", "2a", 0.1546, 0.115, 0.0773], ["O", "2a", 0.3138, 0.5116, 0.9296], ["O", "2a", 0.3742, 0.4974, 0.2146], ["O", "2a", 0.3766, 0.4942, 0.574]], "relaxed_in": "r²SCAN+rVV10", "starting_structure": "a measured one from the Crystallography Open Database"}, "ground_state": {"method": "r²SCAN+rVV10", "program": "dft", "energy_above_hull_meV_per_atom": 0, "band_gap_eV": 4.11, "magnetic_order": "antiferromagnetic"}, "notes_on_the_results": {"notes": ["With 2% less and more volume (steps of 0.02 in ln V), and the shape and atoms relaxed, in the same magnetic order, the pressure changes by +1.20 and −1.04 GPa, which is a bulk modulus of 55.8 GPa. Each 1% of volume changes a by 0.48%, b by 0.11% and c by 0.37%, and the angles too.", "The r²SCAN+rVV10 gap changes by −33 meV when squeezed and by +25 meV when stretched, so dE/d ln V is 1.45 eV and dE/dP is −25.9 meV per GPa.", "The least direct gap changes by −23 meV when squeezed and by +19 meV when stretched, so its dE/d ln V is 1.06 eV and its dE/dP is −19.0 meV per GPa.", "The integral of the spin density's size, which is 0.79 μB per atom, changes by −0.02% when squeezed and by +0.02% when stretched, so d ln m/d ln V is 0.01."]}, "run_times": {"this_property": ["r²SCAN+rVV10 relaxation in a fixed cell, 11 runs (36 atoms, 120 k-points, spin-polarised): from 2.1 min (2 steps) to 9.6 min (6 steps) on 16 vCPUs (AMD EPYC), summing to 50 min.", "r²SCAN+rVV10 single point with band energies, 3 runs (36 atoms, 120 k-points, spin-polarised): from 87 s (bands at 53 k-points) to 1.8 min (bands at 72 k-points) on 16 vCPUs (AMD EPYC), summing to 4.8 min.", "Together these used 15 vCPU-hours."]}}